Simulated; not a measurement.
{"material": "amorphous Ca₂Ga₂O₅ on Si", "family": "amorphous insulators on silicon, germanium and other cubic channels", "design": {"channel": "Si", "host": "Ga", "guest": "Ca", "share": 0.5, "nitrogen": 0}, "what": "one cell of amorphous Ca₂Ga₂O₅", "formula": "Ca26Ga26O65", "method": "Quenched from the melt with the learned potential PET-MAD, which also gave the vibrations, and relaxed with its cell in r²SCAN (our DFT code). The gap with vibrations is from one snapshot, so its difference from the gap at rest is noisy. A gap is at Γ. It passes over one filled level for every 20 anions, and up to as many empty ones that are spread over fewer than ten atoms. The optical permittivity is from r²SCAN in VASP.", "check_against_measurements": {"summary": "This method failed its check, against internal photoemission from one group on 12 channels and photoemission from seven groups on silicon. Between channels, a change in the insulator's conduction edge over the channel's valence edge was 0.68 eV off (root mean square), where 0.5 was allowed and predicting no change gives 0.70. A change of insulator was 0.69 eV off for electrons, against 0.64, and 0.87 for holes, against 0.92. Without silica, both were about twice as far off as predicting no change. Against internal photoemission, the conduction edges of insulators other than silica lay 0.5 eV too low on silicon, on average, and 0.5 eV too high on germanium. Barriers for holes were 0.7 eV too high on average, and Al₂O₃'s and HfO₂'s on silicon 0.9 to 2.3 eV too high. Nine of the alloy channels weren't compared, SiGe among them. The channel's gap, which the barrier for electrons subtracts, is unchecked, as are the density, the permittivity and the bonds.", "properties": {}}, "caveats": ["By our own rule, a cell is partly crystallised if its cations' strongest Bragg peak is over half a perfect crystal's. Glassy ones have 0.15 to 0.4 of it, and some lie between.", "The hybrid's gaps of these glasses can miss those of real films by about 2 eV either way. Silica's is 9.9 eV against a measured 8.9 (Afanas'ev and Stesmans, 2000)."], "quench_ps": 13.8, "partly_crystallised": false, "density_g_cm3": 3.799, "optical_permittivity_zz": 3.136, "gap_ev": {"r2scan": 3.154, "hse06": 4.188, "dielectric_dependent_pbe0": 5.547, "dielectric_dependent_pbe0_with_vibrations": 5.24}, "cations": {"Ca": {"anions_around": 5.654, "median_bond_angstrom": 2.386}, "Ga": {"anions_around": 4.115, "median_bond_angstrom": 1.858}}, "largest_force_left_ev_angstrom": 0.023, "structure_from_learned_potential": {"lattice_angstrom": [[11.944, 0.0, 0.0], [0.0, 11.944, 0.0], [0.0, 0.0, 11.944]], "sites_fractional": [["O", 0.232, 0.2229, 0.4079], ["Ca", 0.126, 0.3547, 0.9027], ["O", 0.3555, 0.375, 0.6931], ["O", 0.369, 0.7488, 0.9583], ["Ca", 0.8812, 0.4296, 0.3812], ["O", 0.881, 0.6337, 0.01], ["Ca", 0.3265, 0.9025, 0.2799], ["Ga", 0.2675, 0.7729, 0.0738], ["O", 0.1817, 0.1477, 0.1366], ["Ca", 0.3884, 0.7562, 0.5456], ["Ga", 0.5897, 0.3247, 0.4337], ["O", 0.6928, 0.6928, 0.2741], ["O", 0.35, 0.1299, 0.6518], ["Ga", 0.6379, 0.1174, 0.6509], ["O", 0.6118, 0.44, 0.5339], ["O", 0.0277, 0.5302, 0.5633], ["O", 0.2723, 0.362, 0.0427], ["O", 0.247, 0.2201, 0.8361], ["Ga", 0.6804, 0.8324, 0.2111], ["Ca", 0.2379, 0.275, 0.5895], ["O", 0.1054, 0.7802, 0.9316], ["O", 0.8746, 0.1743, 0.1341], ["O", 0.0418, 0.4465, 0.0455], ["O", 0.7467, 0.7608, 0.8446], ["O", 0.0803, 0.1551, 0.6366], ["Ca", 0.7248, 0.2823, 0.1593], ["Ga", 0.2539, 0.5168, 0.0374], ["Ga", 0.9413, 0.5416, 0.6904], ["Ca", 0.9873, 0.7833, 0.1043], ["Ca", 0.1708, 0.6474, 0.2769], ["O", 0.2447, 0.4477, 0.4841], ["Ga", 0.5582, 0.0069, 0.2413], ["O", 0.7886, 0.5596, 0.6659], ["Ca", 0.0243, 0.2774, 0.1524], ["Ga", 0.7294, 0.4237, 0.6284], ["O", 0.0099, 0.9722, 0.0395], ["O", 0.4329, 0.0719, 0.2908], ["Ca", 0.837, 0.0436, 0.2638], ["O", 0.9673, 0.6284, 0.2262], ["Ga", 0.0387, 0.8938, 0.3588], ["O", 0.2468, 0.9284, 0.0887], ["O", 0.5797, 0.7309, 0.5622], ["O", 0.419, 0.5281, 0.0514], ["Ga", 0.559, 0.1444, 0.0296], ["O", 0.9324, 0.9359, 0.8118], ["Ga", 0.1175, 0.0052, 0.1509], ["O", 0.0061, 0.1939, 0.8729], ["Ca", 0.4971, 0.6627, 0.1989], ["O", 0.1717, 0.9986, 0.8284], ["Ca", 0.4411, 0.0777, 0.4845], ["Ca", 0.2544, 0.7422, 0.8078], ["O", 0.0616, 0.9399, 0.5023], ["O", 0.9775, 0.6882, 0.739], ["O", 0.6183, 0.1892, 0.5111], ["O", 0.9945, 0.4408, 0.7903], ["Ga", 0.1211, 0.1379, 0.785], ["Ca", 0.451, 0.9853, 0.7659], ["O", 0.1588, 0.6953, 0.4607], ["O", 0.1205, 0.837, 0.2429], ["O", 0.2628, 0.4437, 0.2684], ["O", 0.8339, 0.8403, 0.6165], ["O", 0.5716, 0.9862, 0.6173], ["Ca", 0.868, 0.0927, 0.9717], ["Ga", 0.4256, 0.3701, 0.023], ["O", 0.8703, 0.1014, 0.4442], ["O", 0.4982, 0.2697, 0.1122], ["O", 0.6851, 0.2132, 0.9612], ["Ga", 0.1742, 0.3623, 0.3669], ["Ga", 0.8698, 0.801, 0.7611], ["O", 0.6802, 0.9458, 0.3251], ["Ca", 0.6831, 0.8764, 0.5112], ["Ca", 0.6355, 0.605, 0.443], ["Ca", 0.9229, 0.0096, 0.6187], ["O", 0.6447, 0.0866, 0.1444], ["O", 0.7863, 0.8316, 0.0992], ["O", 0.3423, 0.9223, 0.4637], ["Ga", 0.3739, 0.4667, 0.3803], ["O", 0.5455, 0.1856, 0.753], ["O", 0.4751, 0.5905, 0.8035], ["Ca", 0.2783, 0.0847, 0.9818], ["Ga", 0.3466, 0.5109, 0.7594], ["Ca", 0.3419, 0.2297, 0.238], ["Ga", 0.8471, 0.6838, 0.3083], ["O", 0.4579, 0.0737, 0.9439], ["O", 0.8404, 0.3393, 0.5564], ["O", 0.7869, 0.1361, 0.6635], ["Ga", 0.059, 0.92, 0.8995], ["O", 0.032, 0.3248, 0.3397], ["O", 0.2369, 0.5288, 0.8758], ["O", 0.3286, 0.7297, 0.2101], ["O", 0.4753, 0.338, 0.8817], ["O", 0.724, 0.3615, 0.7682], ["O", 0.8315, 0.6035, 0.4349], ["O", 0.5288, 0.8601, 0.1907], ["Ca", 0.0563, 0.1423, 0.4273], ["Ca", 0.2254, 0.9685, 0.6027], ["Ca", 0.0424, 0.6001, 0.9073], ["Ga", 0.4758, 0.6386, 0.9494], ["O", 0.2794, 0.6119, 0.6591], ["O", 0.0287, 0.0313, 0.2787], ["O", 0.4511, 0.332, 0.3758], ["O", 0.8397, 0.4249, 0.1887], ["O", 0.4578, 0.5893, 0.3746], ["O", 0.7232, 0.2977, 0.3575], ["O", 0.1737, 0.6391, 0.0791], ["Ca", 0.9004, 0.2794, 0.7369], ["Ca", 0.6375, 0.662, 0.7228], ["O", 0.6082, 0.6638, 0.0227], ["Ga", 0.7794, 0.211, 0.4892], ["Ca", 0.963, 0.7218, 0.5263], ["Ga", 0.175, 0.5743, 0.5508], ["Ga", 0.7492, 0.7181, 0.9929], ["Ga", 0.6195, 0.288, 0.8453], ["Ga", 0.3915, 0.2416, 0.7662], ["Ga", 0.925, 0.5221, 0.1145], ["O", 0.8976, 0.8252, 0.353], ["O", 0.3386, 0.8568, 0.6987]]}, "structure_after_r2scan": {"lattice_angstrom": [[11.439, 0.095, 0.113], [0.095, 12.236, -0.237], [0.113, -0.237, 12.17]], "sites_fractional": [["O", 0.2369, 0.2267, 0.4056], ["Ca", 0.1274, 0.3568, 0.8929], ["O", 0.3413, 0.3672, 0.7038], ["O", 0.3739, 0.7427, 0.9599], ["Ca", 0.8753, 0.4241, 0.3802], ["O", 0.8829, 0.6298, 0.0077], ["Ca", 0.3253, 0.9018, 0.2796], ["Ga", 0.2725, 0.7701, 0.0768], ["O", 0.1838, 0.1437, 0.1408], ["Ca", 0.3811, 0.752, 0.534], ["Ga", 0.5901, 0.3215, 0.428], ["O", 0.6877, 0.7036, 0.2881], ["O", 0.3518, 0.1282, 0.6475], ["Ga", 0.636, 0.1221, 0.6448], ["O", 0.6065, 0.4373, 0.5278], ["O", 0.0275, 0.5271, 0.5621], ["O", 0.2575, 0.3599, 0.0484], ["O", 0.2524, 0.2091, 0.8483], ["Ga", 0.6859, 0.8347, 0.2172], ["Ca", 0.2385, 0.2699, 0.5862], ["O", 0.1031, 0.7808, 0.9223], ["O", 0.8829, 0.1925, 0.1309], ["O", 0.0531, 0.4585, 0.0446], ["O", 0.7436, 0.7623, 0.8501], ["O", 0.0819, 0.1548, 0.6445], ["Ca", 0.7233, 0.296, 0.1532], ["Ga", 0.2275, 0.5122, 0.0445], ["Ga", 0.936, 0.5406, 0.6879], ["Ca", 0.9967, 0.7807, 0.1025], ["Ca", 0.1737, 0.6531, 0.2828], ["O", 0.2529, 0.441, 0.4888], ["Ga", 0.5603, 0.009, 0.2301], ["O", 0.7768, 0.5582, 0.6655], ["Ca", 0.0414, 0.2894, 0.1475], ["Ga", 0.7194, 0.4231, 0.6303], ["O", 0.0058, 0.9752, 0.0361], ["O", 0.431, 0.0716, 0.2908], ["Ca", 0.8246, 0.081, 0.2636], ["O", 0.9676, 0.6354, 0.2239], ["Ga", 0.025, 0.8967, 0.3596], ["O", 0.2422, 0.9228, 0.092], ["O", 0.5793, 0.7331, 0.562], ["O", 0.4101, 0.5225, 0.0565], ["Ga", 0.564, 0.144, 0.0244], ["O", 0.9299, 0.9384, 0.8096], ["Ga", 0.1108, 0.0096, 0.1481], ["O", 0.0039, 0.2017, 0.8726], ["Ca", 0.5043, 0.6599, 0.2016], ["O", 0.1735, 0.9981, 0.8302], ["Ca", 0.4497, 0.0677, 0.4796], ["Ca", 0.2661, 0.7438, 0.8069], ["O", 0.0677, 0.9525, 0.4942], ["O", 0.9736, 0.6857, 0.7347], ["O", 0.6122, 0.1966, 0.5125], ["O", 0.9932, 0.4441, 0.7844], ["Ga", 0.1235, 0.1345, 0.7892], ["Ca", 0.4573, 0.9852, 0.7582], ["O", 0.1743, 0.6866, 0.472], ["O", 0.117, 0.8299, 0.2541], ["O", 0.249, 0.4521, 0.2753], ["O", 0.8352, 0.8399, 0.6206], ["O", 0.5812, 0.9896, 0.6073], ["Ca", 0.8701, 0.1047, 0.9729], ["Ga", 0.4161, 0.3685, 0.0257], ["O", 0.8734, 0.1011, 0.4454], ["O", 0.4943, 0.2667, 0.1055], ["O", 0.6909, 0.2164, 0.9579], ["Ga", 0.1722, 0.3636, 0.3735], ["Ga", 0.8676, 0.8045, 0.7623], ["O", 0.6845, 0.9562, 0.3194], ["Ca", 0.6922, 0.8675, 0.5], ["Ca", 0.6324, 0.6019, 0.4485], ["Ca", 0.9233, 0.0094, 0.6174], ["O", 0.6504, 0.0906, 0.1387], ["O", 0.7908, 0.8216, 0.1029], ["O", 0.3481, 0.9181, 0.4609], ["Ga", 0.3728, 0.4715, 0.3756], ["O", 0.5466, 0.1821, 0.7582], ["O", 0.4772, 0.5811, 0.8092], ["Ca", 0.2818, 0.0745, 0.9838], ["Ga", 0.3442, 0.5042, 0.7668], ["Ca", 0.3458, 0.2249, 0.2382], ["Ga", 0.8474, 0.6822, 0.3159], ["O", 0.4682, 0.0631, 0.9412], ["O", 0.8401, 0.3425, 0.5553], ["O", 0.79, 0.1453, 0.656], ["Ga", 0.0573, 0.9189, 0.898], ["O", 0.0298, 0.3182, 0.3373], ["O", 0.233, 0.5228, 0.884], ["O", 0.3332, 0.732, 0.2097], ["O", 0.4705, 0.3383, 0.8847], ["O", 0.7201, 0.3615, 0.7646], ["O", 0.8334, 0.598, 0.4336], ["O", 0.5298, 0.8637, 0.1879], ["Ca", 0.0623, 0.1367, 0.4177], ["Ca", 0.2281, 0.9681, 0.6022], ["Ca", 0.0423, 0.6047, 0.8964], ["Ga", 0.4734, 0.6229, 0.9564], ["O", 0.2799, 0.6037, 0.6703], ["O", 0.0161, 0.0243, 0.2737], ["O", 0.4594, 0.3436, 0.3526], ["O", 0.8383, 0.4363, 0.1887], ["O", 0.451, 0.5958, 0.3759], ["O", 0.7298, 0.2841, 0.3526], ["O", 0.1671, 0.6496, 0.082], ["Ca", 0.9057, 0.2811, 0.7307], ["Ca", 0.6281, 0.6732, 0.7236], ["O", 0.6102, 0.6513, 0.0278], ["Ga", 0.7832, 0.2122, 0.4956], ["Ca", 0.9656, 0.7137, 0.5306], ["Ga", 0.1815, 0.5675, 0.5571], ["Ga", 0.7485, 0.7163, 0.9935], ["Ga", 0.6205, 0.2885, 0.8472], ["Ga", 0.389, 0.2381, 0.7678], ["Ga", 0.925, 0.5306, 0.1144], ["O", 0.8905, 0.8163, 0.3807], ["O", 0.3434, 0.8551, 0.6946]]}, "run_times": ["r²SCAN and HSE06 on the channel's crystal in our DFT code (8 atoms): 26 s on 16 vCPUs (Intel Xeon).", "melt, quench and vibrations of the glass with PET-MAD, 6 runs (117 atoms): 2,626 to 3,286 s each on 4 vCPUs (AMD EPYC).", "r²SCAN relaxation of the glass in our DFT code, 6 runs (117 atoms): 103 to 549 s each on 16 vCPUs (AMD EPYC, Intel Xeon).", "levels of the glass in our DFT code, once with HSE06 and twice with dielectric-dependent PBE0, 6 runs (117 atoms): 407 to 944 s each on 16 vCPUs (AMD EPYC, Intel Xeon).", "melt and quench of the insulator on the channel with PET-MAD, 10 runs (230 atoms): 613 to 1,290 s each on 16 vCPUs (AMD EPYC, Intel Xeon).", "r²SCAN relaxation of the stack in our DFT code, 10 runs (230 atoms): 134 to 285 s each on 16 vCPUs (AMD EPYC, Intel Xeon)."]}